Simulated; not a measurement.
{"material": "amorphous SiO₂/largely crystalline HfO₂ with an oxide layer of 50% Lu and 50% Mg", "family": "dipole layers between amorphous silica and largely crystalline hafnia", "design": {"dopant": "Mg", "codopant": "Lu", "share": 50}, "added_cations_1e14_per_cm2": {"Lu": 3.63, "Mg": 3.63}, "method": "Learned potentials made this structure. NEP89 quenched the two films, and PET-MAD relaxed them, and then, with every mass set to 25 u, melted the middle of the stack at 5000 K, held it at 3200 K for 4.5 ps, cooled it to 1400 K in 9 ps and then to 100 K, and relaxed it. r²SCAN at 500 eV (PAW, Γ point, dipole correction) then relaxed it for up to 12 steps, towards 0.12 eV/Å. Atoms tagged 0 stayed where the potentials put them, and those tagged 2 moved as one body. The undoped stacks' and crystalline oxides' values were calculated beforehand in the DFT code, with the same PAW files. A threshold shift is the vacuum step of a blank, which is the same stack with a layer of HfO₂, less this stack's.", "check_against_measurements": "This method missed its check: for six elements, differences between mean shifts were 0.32 V off, where 0.25 was allowed and predicting no change gives 0.44. That supports a large change's direction, and not its size. The other quantities are unchecked. No measured shift was compared for Lu.", "limits": "There is no silicon channel, gate metal or fixed charge, and the layer was put at the interface by hand. The potentials have no explicit long-range electrostatics. PET-MAD's energies favour large dipoles more than r²SCAN's do, so it probably exaggerates differences between layers. The slab's free faces can set its gap. The melt's height is fixed by an assumed volume for each oxide, which the added thickness mostly repeats.", "note": "This is one small glass. Its step scatters from glass to glass by 0.6 to 1.2 V, depending on the layer, so only the mean of many is a prediction. A state's shares are as the DFT code divides it among the atoms, and another division would give other shares.", "zero_of_the_shifts": "The blank only adds HfO₂ to HfO₂, which should shift nothing, yet its vacuum step lies 0.26 ± 0.05 V from that of the stack with no layer, for an unknown cause. So the zero of these shifts is unsure by about that much, and those from the blank were mostly more negative than the measured ones.", "threshold_shift_of_all_cells_V": {"mean": -0.289, "standard_error": 0.077, "cells": 128, "mean_from_the_stack_with_no_layer": -0.025}, "r2SCAN": {"vacuum_step_hafnia_less_silica_eV": -0.841, "slab_gap_eV": 4.289, "highest_filled_state_shares": {"O": 0.91, "Si": 0.0, "Hf": 0.02, "Mg": 0.01, "Lu": 0.05}, "lowest_empty_state_shares": {"O": 0.4, "Si": 0.0, "Hf": 0.6, "Mg": 0.0, "Lu": 0.0}, "threshold_shift_V": -0.576, "largest_force_left_eV_per_angstrom": 0.099, "dopants": {"Lu": {"effective_coordination_number": 5.38, "oxygen_bond_angstrom": 2.233, "share_of_its_oxygens_on_Si": 0.5, "share_of_its_oxygens_on_Hf": 0.5}, "Mg": {"effective_coordination_number": 4.49, "oxygen_bond_angstrom": 2.052, "share_of_its_oxygens_on_Si": 0.5, "share_of_its_oxygens_on_Hf": 0.5}}, "Si_O_Si_bridges": 42, "oxygens_on_one_Si": 12, "O_O_bonds": 0}, "structure_from_the_learned_potentials": {"cell_angstrom": [10.5, 10.5, 29.0], "elements": "O O O O O O Si O O O O O Si Si O O Si O O Si O O Si Si O O O Si O Si Si O O O O O Si O O O Si O O Si Si Si O Si Si Si Si Si O O Si Si O O O O O Si O O Si O O O O O O O Hf O Hf Hf O Hf Hf Hf O Hf O O O O O O O Hf Hf O Hf Hf O O O O Hf O O O Hf O O O O Hf O O O O O Hf O O O Hf Hf Hf O Hf O O O Hf Hf O O O O O O O O O O Hf Hf O O O Hf O Mg Mg O O Lu O O O Mg O Lu O Lu O O Mg O Lu", "tags": "110111010000111101000011111101010110011010100010111110011111100110000001211121212222122121212111212211212112111221112111122221221122122221211122111111111111111111", "positions_angstrom": [[8.818, 3.507, 11.71], [3.914, 8.764, 13.52], [5.738, 10.232, 6.579], [4.237, 4.052, 15.964], [5.288, 6.326, 15.594], [4.754, 1.576, 10.549], [6.43, 6.566, 7.808], [1.501, 5.259, 11.544], [1.25, 0.537, 7.692], [0.655, 1.933, 5.572], [3.642, 8.702, 7.018], [6.142, 5.999, 9.329], [4.742, 4.256, 11.991], [5.001, 6.604, 10.312], [10.053, 1.344, 9.379], [5.958, 9.878, 11.227], [0.728, 7.141, 8.208], [2.21, 1.749, 9.791], [9.621, 7.134, 5.662], [8.644, 1.46, 8.547], [10.139, 5.967, 7.966], [3.02, 0.403, 5.899], [5.346, 4.78, 15.044], [0.728, 9.426, 14.328], [6.766, 9.086, 13.597], [3.21, 9.91, 16.33], [10.374, 7.126, 12.224], [1.929, 4.134, 12.62], [0.461, 9.756, 5.467], [6.615, 8.643, 12.028], [0.999, 1.764, 8.729], [4.191, 5.389, 10.984], [2.16, 6.698, 7.556], [0.893, 7.242, 9.797], [6.135, 3.763, 11.325], [4.944, 6.432, 7.093], [1.363, 0.512, 6.076], [7.728, 2.429, 9.538], [8.68, 7.175, 14.135], [7.773, 0.113, 8.321], [3.511, 0.762, 9.917], [8.379, 9.39, 6.15], [9.774, 9.418, 13.496], [7.14, 9.61, 7.207], [4.124, 10.233, 6.957], [3.674, 7.267, 7.728], [3.341, 3.329, 12.196], [10.28, 2.947, 6.557], [1.154, 6.822, 11.316], [9.176, 7.99, 12.863], [2.881, 9.169, 12.352], [7.473, 2.847, 11.096], [0.828, 2.903, 12.565], [0.056, 8.493, 7.613], [9.87, 8.713, 6.16], [5.579, 0.862, 11.753], [1.777, 10.132, 13.184], [2.345, 7.752, 11.838], [6.765, 4.115, 15.232], [8.154, 8.294, 11.641], [9.845, 4.487, 14.072], [9.252, 5.818, 6.61], [8.962, 2.128, 7.095], [5.674, 7.411, 11.536], [9.749, 3.25, 13.041], [9.746, 4.379, 5.966], [3.961, 7.389, 9.323], [6.796, 8.162, 7.871], [7.65, 5.815, 7.015], [4.055, 0.388, 8.45], [0.745, 3.134, 7.872], [3.148, 10.069, 10.988], [5.233, 6.797, 22.003], [6.978, 6.838, 17.858], [5.117, 0.143, 17.083], [8.867, 5.797, 18.256], [5.233, 2.913, 23.476], [6.936, 8.136, 19.428], [3.483, 4.209, 23.106], [1.733, 0.685, 16.97], [1.733, 2.914, 23.479], [6.984, 9.46, 23.104], [10.483, 0.43, 21.718], [6.983, 2.959, 21.522], [6.093, 0.789, 15.473], [5.236, 8.165, 23.474], [5.233, 0.106, 23.528], [0.901, 2.643, 17.316], [3.481, 2.958, 21.522], [1.594, 5.979, 18.24], [3.483, 9.46, 23.104], [5.293, 9.351, 18.796], [6.981, 4.209, 23.106], [0.064, 2.727, 19.182], [2.084, 9.573, 18.918], [1.804, 7.178, 19.927], [3.483, 0.431, 21.714], [3.609, 1.524, 17.757], [8.731, 6.796, 22.004], [10.487, 8.21, 21.518], [2.784, 4.363, 18.251], [8.795, 1.823, 19.766], [10.484, 9.457, 23.105], [1.774, 2.019, 19.884], [3.484, 5.682, 21.717], [0.484, 10.388, 15.572], [5.196, 1.716, 19.995], [1.733, 6.795, 22.002], [8.615, 9.328, 19.329], [8.786, 1.621, 16.408], [3.406, 7.087, 17.767], [8.734, 8.164, 23.475], [8.733, 0.106, 23.533], [6.872, 2.748, 19.326], [5.366, 4.036, 18.911], [5.403, 8.845, 16.025], [10.484, 2.957, 21.524], [8.563, 0.291, 17.822], [0.21, 8.855, 19.404], [3.656, 2.828, 19.301], [2.292, 1.91, 15.26], [5.234, 1.546, 22.004], [3.484, 8.209, 21.52], [1.733, 5.355, 23.529], [5.233, 5.355, 23.531], [2.3, 3.767, 16.023], [1.733, 1.546, 22.006], [8.734, 2.915, 23.479], [5.005, 4.831, 13.454], [8.145, 9.427, 16.431], [8.73, 5.355, 23.532], [6.982, 5.682, 21.716], [0.059, 0.274, 18.319], [6.987, 8.21, 21.519], [1.733, 8.164, 23.473], [6.986, 0.434, 21.716], [1.734, 0.105, 23.532], [3.582, 8.346, 19.392], [10.482, 4.209, 23.108], [1.256, 7.958, 14.736], [5.201, 6.974, 19.888], [8.493, 6.814, 19.96], [8.735, 1.547, 22.007], [10.481, 5.682, 21.718], [2.742, 1.52, 13.422], [10.424, 6.231, 14.946], [7.045, 1.534, 11.99], [6.724, 1.134, 18.113], [3.528, 7.863, 15.588], [8.946, 5.832, 16.303], [0.077, 4.753, 18.986], [9.067, 2.097, 13.904], [5.096, 5.798, 18.046], [8.15, 3.915, 18.168], [8.126, 0.394, 14.736], [2.137, 4.613, 14.123], [8.637, 3.648, 15.75], [1.281, 5.558, 16.334], [4.612, 0.89, 13.04], [5.185, 9.994, 14.319], [10.455, 7.382, 18.118], [7.208, 7.541, 15.714]]}, "structure_after_r2SCAN": {"cell_angstrom": [10.5, 10.5, 29.0], "elements": "O O O O O O Si O O O O O Si Si O O Si O O Si O O Si Si O O O Si O Si Si O O O O O Si O O O Si O O Si Si Si O Si Si Si Si Si O O Si Si O O O O O Si O O Si O O O O O O O Hf O Hf Hf O Hf Hf Hf O Hf O O O O O O O Hf Hf O Hf Hf O O O O Hf O O O Hf O O O O Hf O O O O O Hf O O O Hf Hf Hf O Hf O O O Hf Hf O O O O O O O O O O Hf Hf O O O Hf O Mg Mg O O Lu O O O Mg O Lu O Lu O O Mg O Lu", "tags": "110111010000111101000011111101010110011010100010111110011111100110000001211121212222122121212111212211212112111221112111122221221122122221211122111111111111111111", "positions_angstrom": [[8.861, 3.619, 11.612], [3.989, 8.85, 13.453], [5.738, 10.232, 6.579], [4.313, 4.113, 15.878], [5.332, 6.428, 15.544], [4.789, 1.661, 10.483], [6.43, 6.566, 7.808], [1.557, 5.336, 11.471], [1.25, 0.537, 7.692], [0.655, 1.933, 5.572], [3.642, 8.702, 7.018], [6.142, 5.999, 9.329], [4.793, 4.313, 11.967], [5.029, 6.654, 10.311], [10.054, 1.33, 9.372], [6.036, 9.976, 11.113], [0.728, 7.141, 8.208], [2.222, 1.789, 9.769], [9.621, 7.134, 5.662], [8.644, 1.46, 8.547], [10.139, 5.967, 7.966], [3.02, 0.403, 5.899], [5.423, 4.88, 15.0], [0.778, 9.556, 14.25], [6.828, 9.222, 13.499], [3.26, 10.064, 16.225], [10.433, 7.207, 12.204], [1.985, 4.22, 12.552], [0.461, 9.756, 5.467], [6.681, 8.749, 11.94], [0.999, 1.764, 8.729], [4.219, 5.466, 11.007], [2.16, 6.698, 7.556], [0.902, 7.305, 9.779], [6.169, 3.832, 11.259], [4.944, 6.432, 7.093], [1.363, 0.512, 6.076], [7.741, 2.463, 9.497], [8.72, 7.317, 14.064], [7.773, 0.113, 8.321], [3.537, 0.825, 9.898], [8.379, 9.39, 6.15], [9.84, 9.538, 13.394], [7.14, 9.61, 7.207], [4.124, 10.233, 6.957], [3.674, 7.267, 7.728], [3.392, 3.391, 12.153], [10.28, 2.947, 6.557], [1.206, 6.899, 11.291], [9.233, 8.106, 12.786], [2.935, 9.245, 12.311], [7.513, 2.928, 11.045], [0.868, 3.01, 12.473], [0.056, 8.493, 7.613], [9.87, 8.713, 6.16], [5.63, 0.943, 11.675], [1.847, 10.237, 13.124], [2.398, 7.831, 11.797], [6.865, 4.27, 15.208], [8.218, 8.385, 11.552], [9.911, 4.642, 13.954], [9.252, 5.818, 6.61], [8.962, 2.128, 7.095], [5.732, 7.51, 11.484], [9.804, 3.39, 12.942], [9.746, 4.379, 5.966], [3.961, 7.389, 9.323], [6.796, 8.162, 7.871], [7.65, 5.815, 7.015], [4.055, 0.388, 8.45], [0.745, 3.134, 7.872], [3.206, 10.121, 10.945], [5.292, 7.012, 21.895], [7.059, 7.003, 17.764], [5.171, 0.315, 16.98], [8.947, 5.968, 18.162], [5.292, 3.128, 23.368], [7.001, 8.314, 19.319], [3.542, 4.424, 22.998], [1.779, 0.829, 16.879], [1.792, 3.128, 23.371], [7.043, 9.675, 22.996], [10.542, 0.645, 21.61], [7.042, 3.174, 21.414], [6.139, 0.929, 15.36], [5.295, 8.38, 23.366], [5.292, 0.32, 23.42], [0.943, 2.812, 17.214], [3.54, 3.173, 21.414], [1.666, 6.148, 18.137], [3.542, 9.674, 22.996], [5.354, 9.522, 18.693], [7.04, 4.424, 22.998], [0.112, 2.913, 19.082], [2.141, 9.75, 18.791], [1.868, 7.367, 19.821], [3.542, 0.646, 21.607], [3.661, 1.695, 17.652], [8.79, 7.01, 21.896], [10.546, 8.424, 21.41], [2.85, 4.534, 18.143], [8.844, 1.995, 19.671], [10.542, 9.672, 22.997], [1.829, 2.213, 19.777], [3.543, 5.897, 21.609], [0.524, 10.523, 15.486], [5.253, 1.903, 19.887], [1.792, 7.01, 21.894], [8.669, 9.505, 19.238], [8.844, 1.762, 16.307], [3.472, 7.262, 17.68], [8.793, 8.379, 23.367], [8.792, 0.321, 23.425], [6.93, 2.923, 19.216], [5.434, 4.217, 18.81], [5.452, 8.981, 15.949], [10.543, 3.172, 21.416], [8.611, 0.455, 17.728], [0.262, 9.027, 19.294], [3.714, 3.002, 19.192], [2.326, 2.048, 15.174], [5.293, 1.761, 21.896], [3.543, 8.423, 21.412], [1.792, 5.57, 23.422], [5.292, 5.57, 23.423], [2.369, 3.9, 15.952], [1.792, 1.76, 21.898], [8.794, 3.129, 23.371], [5.102, 4.894, 13.412], [8.187, 9.58, 16.346], [8.788, 5.57, 23.424], [7.041, 5.896, 21.609], [0.104, 0.451, 18.23], [7.046, 8.425, 21.411], [1.792, 8.378, 23.365], [7.045, 0.648, 21.608], [1.793, 0.319, 23.424], [3.64, 8.536, 19.292], [10.541, 4.424, 23.0], [1.315, 8.095, 14.665], [5.262, 7.166, 19.785], [8.56, 6.997, 19.857], [8.794, 1.761, 21.899], [10.54, 5.896, 21.61], [2.812, 1.618, 13.362], [10.493, 6.385, 14.852], [7.09, 1.62, 11.948], [6.772, 1.308, 18.006], [3.57, 7.993, 15.529], [9.048, 5.986, 16.218], [0.16, 4.932, 18.89], [9.127, 2.245, 13.815], [5.178, 5.989, 17.962], [8.256, 4.076, 18.083], [8.178, 0.543, 14.638], [2.197, 4.716, 14.046], [8.753, 3.803, 15.685], [1.376, 5.73, 16.231], [4.662, 0.965, 12.955], [5.246, 10.094, 14.247], [10.529, 7.555, 18.013], [7.251, 7.695, 15.633]]}, "run_times": ["melt and quench of 2 cells with the learned potential PET-MAD, 64 runs (162 atoms): 2,270 to 4,951 s each on 4 vCPUs (AMD EPYC, Intel Xeon).", "r²SCAN relaxation, 128 runs (162 atoms): 87 to 965 s each on 16 vCPUs (AMD EPYC, Intel Xeon).", "HSE06 single point, 4 runs (162 atoms): 624 to 1,263 s each on 16 vCPUs (AMD EPYC, Intel Xeon)."]}